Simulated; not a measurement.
{"series": "NH₃ splitting across the bonds of amorphous MgSiO₃", "what_changes": "the bond", "about": "These values are gathered from the members' own records, and the series may have further members that aren't given here. A pair of members is compared in the methods that have both. The methods disagree on it if two put it in opposite orders, each by more than any stated margin, and it's otherwise too close to tell if one is within that margin. Signs are counted likewise. A percentage is null where the mean size is within the margin. Agreement between methods doesn't show that they're right.", "quantities": [{"quantity": "the lowest top over the free gas, in eV", "methods_and_checks": ["Plane-wave PAW DFT in VASP 6.6.1, at Γ, in periodic amorphous cells with no surface, which a learned potential quenched or annealed and DFT relaxed. The learned potential PET-MAD searched the bonds, and r²SCAN+rVV10 repeated a few. The other methods are single points at its structures. A molecule H–Y splits across a bond M–X, to give M–Y and X–H. It reacts, with no second one to help it, and energies have no zero-point term. A top is a path's highest saddle, and its barrier counts from the lowest minimum found before it, inside the film. A lowest value is among the few bonds that DFT repeated, and a typical one is a mean over about three near the potential's median. Energies over the free gas include the strain of making room in a cell of fixed volume, which a surface would spare, and which can outweigh the bonds' own energies in a dense film or for a large molecule. At a metal, Y usually ends among several cations, of which M is only one and needn't be the nearest, so a film's different bonds can give much the same products. In a silicate X may have no second Si, so that the reaction there cuts no bridge between two Si. These reactions missed our thin check against measurements: the lowest energies of reaction were about 1.1 eV (530%) too low, the measured ones lay between our lowest and typical ones, and one of three orders was wrong. In small molecules all four functionals put such tops about 0.2 eV (15%) under CCSD(T)'s, so their agreement doesn't bound the error. A typical value is also unsure by about 0.2 eV (11 to 27%), from the choice of bonds. In films with a metal, a harder search moved values by up to 0.4 eV (about half their size), and a large molecule's typical ones by far more."], "members": [{"member": "Mg–O", "note": "M and X stay bonded.", "r²SCAN+rVV10": -0.02, "r²SCAN": 0.27, "rev-vdW-DF2": 0.03, "PBE0-D3(BJ)": -0.02}, {"member": "Si–O", "note": "M and X stay bonded. The path's own end is only 0.14 eV under its top, so the way on to the products' lowest form may pass higher.", "r²SCAN+rVV10": 0.26, "r²SCAN": 0.54, "rev-vdW-DF2": 0.42, "PBE0-D3(BJ)": 0.23}], "agreement": {"margin": 0.1, "all methods": {"on_each_member's_sign": {"agree": 1, "disagree": 0, "too_close_to_tell": 1}, "on_each_pair's_order": {"agree": 1, "disagree": 0}}, "r²SCAN against r²SCAN+rVV10": {"on_each_member's_sign": {"agree": 1, "disagree": 0, "too_close_to_tell": 1}, "on_each_pair's_order": {"agree": 1, "disagree": 0}, "mean_difference": 0.285, "mean_absolute_difference_as_percent_of_the_mean_size": 203.6, "mean_absolute_difference_in_changes_between_members_as_percent_of_their_mean_size": 3.6}, "rev-vdW-DF2 against r²SCAN+rVV10": {"on_each_member's_sign": {"agree": 1, "disagree": 0, "too_close_to_tell": 1}, "on_each_pair's_order": {"agree": 1, "disagree": 0}, "mean_difference": 0.105, "mean_absolute_difference_as_percent_of_the_mean_size": 75.0, "mean_absolute_difference_in_changes_between_members_as_percent_of_their_mean_size": 39.3}, "PBE0-D3(BJ) against r²SCAN+rVV10": {"on_each_member's_sign": {"agree": 1, "disagree": 0, "too_close_to_tell": 1}, "on_each_pair's_order": {"agree": 1, "disagree": 0}, "mean_difference": -0.015, "mean_absolute_difference_as_percent_of_the_mean_size": 10.7, "mean_absolute_difference_in_changes_between_members_as_percent_of_their_mean_size": 10.7}}}, {"quantity": "the barrier at the bond with the lowest top, in eV", "methods_and_checks": ["Plane-wave PAW DFT in VASP 6.6.1, at Γ, in periodic amorphous cells with no surface, which a learned potential quenched or annealed and DFT relaxed. The learned potential PET-MAD searched the bonds, and r²SCAN+rVV10 repeated a few. The other methods are single points at its structures. A molecule H–Y splits across a bond M–X, to give M–Y and X–H. It reacts, with no second one to help it, and energies have no zero-point term. A top is a path's highest saddle, and its barrier counts from the lowest minimum found before it, inside the film. A lowest value is among the few bonds that DFT repeated, and a typical one is a mean over about three near the potential's median. Energies over the free gas include the strain of making room in a cell of fixed volume, which a surface would spare, and which can outweigh the bonds' own energies in a dense film or for a large molecule. At a metal, Y usually ends among several cations, of which M is only one and needn't be the nearest, so a film's different bonds can give much the same products. In a silicate X may have no second Si, so that the reaction there cuts no bridge between two Si. These reactions missed our thin check against measurements: the lowest energies of reaction were about 1.1 eV (530%) too low, the measured ones lay between our lowest and typical ones, and one of three orders was wrong. In small molecules all four functionals put such tops about 0.2 eV (15%) under CCSD(T)'s, so their agreement doesn't bound the error. A typical value is also unsure by about 0.2 eV (11 to 27%), from the choice of bonds. In films with a metal, a harder search moved values by up to 0.4 eV (about half their size), and a large molecule's typical ones by far more."], "members": [{"member": "Mg–O", "note": "M and X stay bonded.", "r²SCAN+rVV10": 1.2, "r²SCAN": 1.21, "rev-vdW-DF2": 1.16, "PBE0-D3(BJ)": 1.18}, {"member": "Si–O", "note": "M and X stay bonded. The path's own end is only 0.14 eV under its top, so the way on to the products' lowest form may pass higher.", "r²SCAN+rVV10": 1.49, "r²SCAN": 1.48, "rev-vdW-DF2": 1.54, "PBE0-D3(BJ)": 1.43}], "agreement": {"margin": 0.1, "all methods": {"on_each_member's_sign": {"agree": 2, "disagree": 0}, "on_each_pair's_order": {"agree": 1, "disagree": 0}}, "r²SCAN against r²SCAN+rVV10": {"on_each_member's_sign": {"agree": 2, "disagree": 0}, "on_each_pair's_order": {"agree": 1, "disagree": 0}, "mean_difference": 0.0, "mean_absolute_difference_as_percent_of_the_mean_size": 0.7, "mean_absolute_difference_in_changes_between_members_as_percent_of_their_mean_size": 6.9}, "rev-vdW-DF2 against r²SCAN+rVV10": {"on_each_member's_sign": {"agree": 2, "disagree": 0}, "on_each_pair's_order": {"agree": 1, "disagree": 0}, "mean_difference": 0.005, "mean_absolute_difference_as_percent_of_the_mean_size": 3.3, "mean_absolute_difference_in_changes_between_members_as_percent_of_their_mean_size": 31.0}, "PBE0-D3(BJ) against r²SCAN+rVV10": {"on_each_member's_sign": {"agree": 2, "disagree": 0}, "on_each_pair's_order": {"agree": 1, "disagree": 0}, "mean_difference": -0.04, "mean_absolute_difference_as_percent_of_the_mean_size": 3.0, "mean_absolute_difference_in_changes_between_members_as_percent_of_their_mean_size": 13.8}}}, {"quantity": "the lowest energy of reaction, in eV", "methods_and_checks": ["Plane-wave PAW DFT in VASP 6.6.1, at Γ, in periodic amorphous cells with no surface, which a learned potential quenched or annealed and DFT relaxed. The learned potential PET-MAD searched the bonds, and r²SCAN+rVV10 repeated a few. The other methods are single points at its structures. A molecule H–Y splits across a bond M–X, to give M–Y and X–H. It reacts, with no second one to help it, and energies have no zero-point term. A top is a path's highest saddle, and its barrier counts from the lowest minimum found before it, inside the film. A lowest value is among the few bonds that DFT repeated, and a typical one is a mean over about three near the potential's median. Energies over the free gas include the strain of making room in a cell of fixed volume, which a surface would spare, and which can outweigh the bonds' own energies in a dense film or for a large molecule. At a metal, Y usually ends among several cations, of which M is only one and needn't be the nearest, so a film's different bonds can give much the same products. In a silicate X may have no second Si, so that the reaction there cuts no bridge between two Si. These reactions missed our thin check against measurements: the lowest energies of reaction were about 1.1 eV (530%) too low, the measured ones lay between our lowest and typical ones, and one of three orders was wrong. In small molecules all four functionals put such tops about 0.2 eV (15%) under CCSD(T)'s, so their agreement doesn't bound the error. A typical value is also unsure by about 0.2 eV (11 to 27%), from the choice of bonds. In films with a metal, a harder search moved values by up to 0.4 eV (about half their size), and a large molecule's typical ones by far more."], "members": [{"member": "Mg–O", "note": "M and X stay bonded.", "r²SCAN+rVV10": -0.56, "r²SCAN": -0.27, "rev-vdW-DF2": -0.48, "PBE0-D3(BJ)": -0.55}, {"member": "Si–O", "note": "M and X stay bonded.", "r²SCAN+rVV10": -0.15, "r²SCAN": 0.12, "rev-vdW-DF2": 0.02, "PBE0-D3(BJ)": -0.23}], "agreement": {"margin": 0.1, "all methods": {"on_each_member's_sign": {"agree": 1, "disagree": 1}, "on_each_pair's_order": {"agree": 1, "disagree": 0}}, "r²SCAN against r²SCAN+rVV10": {"on_each_member's_sign": {"agree": 1, "disagree": 1}, "on_each_pair's_order": {"agree": 1, "disagree": 0}, "mean_difference": 0.28, "mean_absolute_difference_as_percent_of_the_mean_size": 78.9, "mean_absolute_difference_in_changes_between_members_as_percent_of_their_mean_size": 4.9}, "rev-vdW-DF2 against r²SCAN+rVV10": {"on_each_member's_sign": {"agree": 1, "disagree": 0, "too_close_to_tell": 1}, "on_each_pair's_order": {"agree": 1, "disagree": 0}, "mean_difference": 0.125, "mean_absolute_difference_as_percent_of_the_mean_size": 35.2, "mean_absolute_difference_in_changes_between_members_as_percent_of_their_mean_size": 22.0}, "PBE0-D3(BJ) against r²SCAN+rVV10": {"on_each_member's_sign": {"agree": 2, "disagree": 0}, "on_each_pair's_order": {"agree": 1, "disagree": 0}, "mean_difference": -0.035, "mean_absolute_difference_as_percent_of_the_mean_size": 12.7, "mean_absolute_difference_in_changes_between_members_as_percent_of_their_mean_size": 22.0}}}, {"quantity": "a typical top over the free gas, in eV", "methods_and_checks": ["Plane-wave PAW DFT in VASP 6.6.1, at Γ, in periodic amorphous cells with no surface, which a learned potential quenched or annealed and DFT relaxed. The learned potential PET-MAD searched the bonds, and r²SCAN+rVV10 repeated a few. The other methods are single points at its structures. A molecule H–Y splits across a bond M–X, to give M–Y and X–H. It reacts, with no second one to help it, and energies have no zero-point term. A top is a path's highest saddle, and its barrier counts from the lowest minimum found before it, inside the film. A lowest value is among the few bonds that DFT repeated, and a typical one is a mean over about three near the potential's median. Energies over the free gas include the strain of making room in a cell of fixed volume, which a surface would spare, and which can outweigh the bonds' own energies in a dense film or for a large molecule. At a metal, Y usually ends among several cations, of which M is only one and needn't be the nearest, so a film's different bonds can give much the same products. In a silicate X may have no second Si, so that the reaction there cuts no bridge between two Si. These reactions missed our thin check against measurements: the lowest energies of reaction were about 1.1 eV (530%) too low, the measured ones lay between our lowest and typical ones, and one of three orders was wrong. In small molecules all four functionals put such tops about 0.2 eV (15%) under CCSD(T)'s, so their agreement doesn't bound the error. A typical value is also unsure by about 0.2 eV (11 to 27%), from the choice of bonds. In films with a metal, a harder search moved values by up to 0.4 eV (about half their size), and a large molecule's typical ones by far more."], "members": [{"member": "Mg–O", "note": "It's over 3 bonds. M and X stay bonded at 1 of them. A doubt at one of them: The path's own end is only 0.07 eV under its top, so the way on to the products' lowest form may pass higher. A doubt at one of them: The path's own end is only 0.09 eV under its top, so the way on to the products' lowest form may pass higher.", "r²SCAN+rVV10": 2.13, "r²SCAN": 2.43, "rev-vdW-DF2": 2.25, "PBE0-D3(BJ)": 2.1}, {"member": "Si–O", "note": "It's over 3 bonds. M and X stay bonded at 1 of them.", "r²SCAN+rVV10": 2.57, "r²SCAN": 2.86, "rev-vdW-DF2": 2.67, "PBE0-D3(BJ)": 2.5}], "agreement": {"margin": 0.1, "all methods": {"on_each_member's_sign": {"agree": 2, "disagree": 0}, "on_each_pair's_order": {"agree": 1, "disagree": 0}}, "r²SCAN against r²SCAN+rVV10": {"on_each_member's_sign": {"agree": 2, "disagree": 0}, "on_each_pair's_order": {"agree": 1, "disagree": 0}, "mean_difference": 0.295, "mean_absolute_difference_as_percent_of_the_mean_size": 12.6, "mean_absolute_difference_in_changes_between_members_as_percent_of_their_mean_size": 2.3}, "rev-vdW-DF2 against r²SCAN+rVV10": {"on_each_member's_sign": {"agree": 2, "disagree": 0}, "on_each_pair's_order": {"agree": 1, "disagree": 0}, "mean_difference": 0.11, "mean_absolute_difference_as_percent_of_the_mean_size": 4.7, "mean_absolute_difference_in_changes_between_members_as_percent_of_their_mean_size": 4.5}, "PBE0-D3(BJ) against r²SCAN+rVV10": {"on_each_member's_sign": {"agree": 2, "disagree": 0}, "on_each_pair's_order": {"agree": 1, "disagree": 0}, "mean_difference": -0.05, "mean_absolute_difference_as_percent_of_the_mean_size": 2.1, "mean_absolute_difference_in_changes_between_members_as_percent_of_their_mean_size": 9.1}}}, {"quantity": "a typical energy of reaction, in eV", "methods_and_checks": ["Plane-wave PAW DFT in VASP 6.6.1, at Γ, in periodic amorphous cells with no surface, which a learned potential quenched or annealed and DFT relaxed. The learned potential PET-MAD searched the bonds, and r²SCAN+rVV10 repeated a few. The other methods are single points at its structures. A molecule H–Y splits across a bond M–X, to give M–Y and X–H. It reacts, with no second one to help it, and energies have no zero-point term. A top is a path's highest saddle, and its barrier counts from the lowest minimum found before it, inside the film. A lowest value is among the few bonds that DFT repeated, and a typical one is a mean over about three near the potential's median. Energies over the free gas include the strain of making room in a cell of fixed volume, which a surface would spare, and which can outweigh the bonds' own energies in a dense film or for a large molecule. At a metal, Y usually ends among several cations, of which M is only one and needn't be the nearest, so a film's different bonds can give much the same products. In a silicate X may have no second Si, so that the reaction there cuts no bridge between two Si. These reactions missed our thin check against measurements: the lowest energies of reaction were about 1.1 eV (530%) too low, the measured ones lay between our lowest and typical ones, and one of three orders was wrong. In small molecules all four functionals put such tops about 0.2 eV (15%) under CCSD(T)'s, so their agreement doesn't bound the error. A typical value is also unsure by about 0.2 eV (11 to 27%), from the choice of bonds. In films with a metal, a harder search moved values by up to 0.4 eV (about half their size), and a large molecule's typical ones by far more."], "members": [{"member": "Mg–O", "note": "It's over 3 bonds. M and X stay bonded at 1 of them.", "r²SCAN+rVV10": 1.56, "r²SCAN": 1.87, "rev-vdW-DF2": 1.67, "PBE0-D3(BJ)": 1.55}, {"member": "Si–O", "note": "It's over 3 bonds. A rearrangement of the film's own is taken out of it. M and X stay bonded at 1 of them.", "r²SCAN+rVV10": 1.67, "r²SCAN": 1.95, "rev-vdW-DF2": 1.88, "PBE0-D3(BJ)": 1.57}], "agreement": {"margin": 0.1, "all methods": {"on_each_member's_sign": {"agree": 2, "disagree": 0}, "on_each_pair's_order": {"agree": 0, "disagree": 0, "too_close_to_tell": 1}}, "r²SCAN against r²SCAN+rVV10": {"on_each_member's_sign": {"agree": 2, "disagree": 0}, "on_each_pair's_order": {"agree": 0, "disagree": 0, "too_close_to_tell": 1}, "mean_difference": 0.295, "mean_absolute_difference_as_percent_of_the_mean_size": 18.3, "mean_absolute_difference_in_changes_between_members_as_percent_of_their_mean_size": 27.3}, "rev-vdW-DF2 against r²SCAN+rVV10": {"on_each_member's_sign": {"agree": 2, "disagree": 0}, "on_each_pair's_order": {"agree": 1, "disagree": 0}, "mean_difference": 0.16, "mean_absolute_difference_as_percent_of_the_mean_size": 9.9, "mean_absolute_difference_in_changes_between_members_as_percent_of_their_mean_size": 90.9}, "PBE0-D3(BJ) against r²SCAN+rVV10": {"on_each_member's_sign": {"agree": 2, "disagree": 0}, "on_each_pair's_order": {"agree": 0, "disagree": 0, "too_close_to_tell": 1}, "mean_difference": -0.055, "mean_absolute_difference_as_percent_of_the_mean_size": 3.4, "mean_absolute_difference_in_changes_between_members_as_percent_of_their_mean_size": 81.8}}}]}